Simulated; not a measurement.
{"fragment": "Al(N(CH3)2)3", "formula": "AlC6H18N3", "covered_by": "Al*, 24 in the cell, or 14.9 a nm²", "face": "RuAl(100)", "about": "Part of a network of reactions for the thermal atomic layer deposition of RuAl on itself. The slab was cut from the crystal at rev-vdW-DF2's lattice (a = 2.993 Å), and is 8.8 Å thick, with its lowest 57% of atoms held and Al outermost. In rev-vdW-DF2 it had the lowest surface energy of 8 endings of 5 low-index faces that aren't polar, each in its smallest cell, at chemical potentials midway between those of the film's equilibria with its two neighbouring solids. In rev-vdW-DF2's tests of this slab with Cl, CO and an adatom, a finer k-mesh than the energies' moved an energy of adsorption by up to 0.02 eV (0.9%), a wider cell (where the site was the same) by 0.02 eV (0.9%), and more held layers by 0.02 eV (1.2%), where the percentages are of those energies' mean size.", "method": "Plane-wave PAW DFT in our DFT code. rev-vdW-DF2 made the structures and vibrations, from starts that learned potentials proposed, and r²SCAN+rVV10, optB88-vdW and RPBE are single points on those structures. optB88-vdW is close kin to rev-vdW-DF2, so their agreement shows little. RPBE has no dispersion, so it binds large fragments too weakly, to the slab and to each other. A star marks what is adsorbed. Energies are electronic, with no zero-point energy unless they say so. PET-MAD ran with D3 dispersion. The slab is Al72Ru54, with its lowest 72 atoms held, in a cell of 1.61 nm² by 30 Å, with a dipole correction. Its k-mesh is 2×2 shifted for structures and 3×3 for energies, which are extrapolated from a Gaussian smearing of 0.2 eV. Each energy had a search for lower electronic states. rev-vdW-DF2's also tested for a magnet, and the other methods have spin only where it found one. In a bond or a structure the slab's atoms are marked (s) and the layer's (l), and z is from the slab's highest atom under the layer alone. Atoms count as bonded within 1.22 times the sum of their covalent radii plus 0.1 Å, and hollows of different stacking aren't told apart. Wavenumbers are with the slab held still, so by the reduced mass the stretch of a bond to one of its atoms is too low, by up to about half where that atom is much the lighter. The layer is held still too, so the stretch of a heavy atom's bond to one of its light atoms can be several times too low. The layer serves as the surface. Its atoms stay near their places in the lowest arrangement found in which all touch the slab, and none of the slab's moves by over about 1.8 Å. Each energy is taken against that layer alone. Whatever the equation names is added to the whole layer. Whether such a layer would form, or last at a process's temperature, isn't tested here.", "the_layer_alone_in_rev-vdW-DF2": {"copies_by_their_bonds": {"Al to 4 Al and 1 Ru": 12, "Al to 4 Al": 6, "no bond to the slab": 6}, "contacts_of_bonding_length_between_copies": {"Al–Al": 60}}, "known_errors": ["Against 9 binding energies of H, O and small molecules on Ru, Rh and Ir, derived from measurements, the mean absolute error was 0.33 eV (29% of the mean size) in rev-vdW-DF2, 0.49 (43%) in r²SCAN+rVV10, 0.33 (29%) in optB88-vdW and 0.29 (25%) in RPBE. In rev-vdW-DF2, all of them were too strong. RPBE's error is mostly that of NH₃ and two alkanes, which it binds too weakly or not at all. In rev-vdW-DF2, 7 differences between them of over 0.2 eV (0.61 on average) were 25% off, and 100% had the right sign. So rev-vdW-DF2 missed our pass mark (0.2 eV and 25%, with differences under 50% off and 85% right in sign). Trends between faces are barely tested. No measured case had a halogen, a precursor or a large ligand, or was on Mo or a compound.", "In all 26 whole reactions that were checked against tabulated enthalpies (of metal halides, carbonyls and RuO₄), all four methods put the way from the gaseous precursor to the film too far uphill, by a mean 1.6 to 1.9 eV a molecule (47% to 57% of the mean size). Their spread doesn't show this error, and how it's shared among the steps is unknown.", "That check is of clean faces. Among spectators only two values were checked, water's binding among O on Ru and CO's barrier to burning among O on Rh (with 0.44 of a layer, against the measured 0.5), and the mean absolute error was 0.18 eV (20% of the mean size) in rev-vdW-DF2, 0.33 (37%) in r²SCAN+rVV10, 0.18 (21%) in optB88-vdW and 0.27 (30%) in RPBE. These are too few for a pass.", "A lower arrangement may exist. A fragment that is no step's reactant has seldom had such a start.", "Of 161 random states and tops on covered faces, a search twice as long from another seed found one lower by over 0.1 eV for 29 (18%), by 1.12 eV at most, and only a higher one for 25. It found one for 1 of the 2 that had none.", "In 14 random cases with no spin in the narrower cells, VASP's r²SCAN+rVV10 gave the saddles' heights over their two ends within 0.008 eV of this program's on average (1.0% of their mean size), and 0.04 eV at worst."], "search": "The learned potential PET-MAD relaxed 112 starts, and then 96 changes to the lowest. The starts brought the free molecule down onto the layer, and as that could bond its centre to the surface, 72 more were docked. Another learned potential relaxed the lowest again, with more starts. DFT relaxed 4 of the proposed structures.", "reaction": "Al(N(CH3)2)3(g) → Al(N(CH3)2)3*", "its_energy_eV": {"covered": {"rev-vdW-DF2": -2.36, "r²SCAN+rVV10": -2.59, "optB88-vdW": -2.52, "RPBE": -0.78, "range": "1.81 eV, 88% of their mean size (0.23 eV without RPBE)", "signs": "agree"}, "clean": {"rev-vdW-DF2": -2.96, "r²SCAN+rVV10": -3.12, "optB88-vdW": -3.05, "RPBE": -1.15}}, "rise_from_the_clean_face_eV": {"rev-vdW-DF2": 0.6, "r²SCAN+rVV10": 0.53, "optB88-vdW": 0.54, "RPBE": 0.37, "range": "0.23 eV, 45% of their mean size (0.07 eV without RPBE)", "signs": "agree"}, "in_rev-vdW-DF2": {"bonded": "Al to 3 Al; N to 1 Al (×2)", "bonded_on_the_clean_face": "Al to 4 Al and 1 Ru; N to 1 Al (×2)", "bonds_to_the_slab_Å": {"Al1–Al(l)": [2.58, 2.94, 3.04], "N15–Al(l)": [2.06], "N24–Al(l)": [1.99]}, "own_bonds_Å": {"Al1–N6": 1.81, "C2–N6": 1.45, "N6–C7": 1.45, "Al1–N15": 1.97, "C11–N15": 1.49, "N15–C16": 1.48, "Al1–N24": 1.98, "C20–N24": 1.48, "N24–C25": 1.49}, "bader_charge_e": -0.4, "bader_charges_e": {"Al1": 2.19, "C2": 0.36, "N6": -1.4, "C7": 0.36, "C11": 0.28, "N15": -1.49, "C16": 0.29, "C20": 0.28, "N24": -1.5, "C25": 0.27}, "work_function_eV": {"the_layer_alone": 4.27, "with_it": 3.65}, "structure_Å": "Al1 0.00 0.00 5.19; C2 1.98 0.30 7.24; H3 2.61 0.02 6.37; H4 2.34 1.28 7.60; H5 2.18 -0.44 8.05; N6 0.58 0.33 6.87; C7 -0.26 0.73 7.98; H8 -0.16 0.04 8.84; H9 -1.32 0.75 7.69; H10 0.00 1.75 8.35; C11 -1.08 2.58 5.03; H12 -1.23 2.72 6.12; H13 -1.71 3.31 4.50; H14 -0.03 2.77 4.79; N15 -1.46 1.20 4.63; C16 -2.87 0.97 5.02; H17 -3.51 1.78 4.62; H18 -2.99 0.95 6.12; H19 -3.24 0.02 4.60; C20 -1.73 -2.21 5.92; H21 -2.64 -1.66 5.64; H22 -1.96 -3.28 5.88; H23 -1.45 -1.95 6.96; N24 -0.61 -1.88 5.00; C25 0.54 -2.76 5.37; H26 0.27 -3.81 5.20; H27 1.42 -2.52 4.75; H28 0.80 -2.61 6.43; Al(l) -1.18 0.84 2.63; Al(l) -0.95 -1.93 3.05; Al(l) 1.49 0.24 3.10"}, "doubts": ["Some of these results are doubtful; see the notes after them."], "notes_on_the_results": {"doubts": ["Al(N(CH3)2)3* moves an atom of the slab or the layer by 1.05 Å, so it doesn't simply lie on the face as that was cut.", "The layer itself may not last. In rev-vdW-DF2 a structure of it in which a copy rose out of contact with the slab lay 0.27 eV lower, and was set aside."]}, "run_times": ["a search for a fragment's layers with the learned potential PET-MAD (162 atoms): 1,801 s on 16 vCPUs (AMD EPYC).", "anneals by molecular dynamics, and relaxations with a learned potential, and not DFT (150 atoms): 136 s on one shared H100.", "relaxations with a learned potential, and not DFT, 2 runs (150 to 178 atoms): 1 to 33 s each on one shared H100.", "rev-vdW-DF2 relaxation of a slab in our DFT code, 9 runs (150 to 178 atoms): 68 to 1,876 s each on 16 vCPUs (AMD EPYC, Intel Xeon).", "rev-vdW-DF2 single point on a slab in our DFT code, with a search for lower electronic states, 4 runs (150 to 178 atoms): 82 to 602 s each on 16 vCPUs (AMD EPYC, Intel Xeon).", "a search for a fragment's poses with the learned potential PET-MAD (178 atoms): 3,875 s on 16 vCPUs (Intel Xeon).", "r²SCAN+rVV10 single point on a slab in our DFT code, with a search for lower electronic states, 2 runs (150 to 178 atoms): 413 to 655 s each on 16 vCPUs (Intel Xeon).", "optB88-vdW single point on a slab in our DFT code, with a search for lower electronic states, 2 runs (150 to 178 atoms): 132 to 284 s each on 16 vCPUs (AMD EPYC, Intel Xeon).", "RPBE single point on a slab in our DFT code, with a search for lower electronic states, 2 runs (150 to 178 atoms): 90 to 190 s each on 16 vCPUs (Intel Xeon).", "rev-vdW-DF2 force constants of an adsorbate by finite differences in our DFT code, 5 runs (178 atoms): 929 to 3,085 s each on 16 vCPUs (AMD EPYC, Intel Xeon)."]}